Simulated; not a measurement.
{"formula": "MgMn2Pt9", "space_group": "P4/mmm", "property": "magnetocrystalline anisotropy and orbital moments", "method": {"name": "r²SCAN with spin–orbit coupling, in the projected form, by second variation, summed by tetrahedra", "program": "dft", "known_error": "On 20 ferromagnetic metals in our tests, given their measured structures and orders, it had the measured easy direction for 16 and the anisotropy constant within a factor of two for 10, but another order can reverse its sign. r²SCAN has no unique form for spins that can tilt. On 60 random magnets with small cells, in the DFT code but with smearing, older PAW data and coarser k-meshes, the spin–orbit part in its multicollinear form, which we trust less, differed from the projected form's by a median of 21%, and had the other sign for 6. In the projected form, second variation came within 10% of self-consistent runs for 56 of the 58 of those that had both."}, "notes": ["These values belong to the calculated collinear order, which may well not be the real one, and another order would have others.", "With so heavy an element, second variation can be a third off a self-consistent result.", "The anisotropy is for 0 K, and includes the dipolar energy. We haven't tested the orbital moments against measurements.", "An element's sites are numbered as they come in the structure.", "The remaining notes are on the crystal's structure and ground state.", "r²SCAN can give a metal moments that are too large, or that the real one lacks, and can choose the wrong order."], "caution": "The crystal's structure or ground state is in some doubt; see the notes after the results.", "structure": {"cell": {"a": 3.916, "c": 11.744}, "sites": [["Mg", "1a", 0, 0, 0], ["Mn", "2g", 0, 0, 0.3339], ["Pt", "1c", 0.5, 0.5, 0], ["Pt", "2e", 0, 0.5, 0.5], ["Pt", "2h", 0.5, 0.5, 0.3337], ["Pt", "4i", 0, 0.5, 0.1684]], "relaxed_in": "r²SCAN", "starting_structure": "a calculated one from the Alexandria database"}, "values": {"anisotropy_constant_MJ_per_m3": -2.01, "anisotropy_energy_meV_per_magnetic_atom": -1.1, "easy_plane_at_right_angles_to": "c", "direction_is_clear_of_the_k_point_error": true, "orbital_moments_μB": {"spins along c": {"Mn": 0.022, "Pt2": 0.024, "Pt3": 0.022, "Pt4": 0.01}, "spins along a": {"Mn": 0.023, "Pt2": 0.027, "Pt3": 0.019, "Pt4": 0.01}}}, "ground_state": {"method": "r²SCAN", "program": "dft", "energy_above_hull_meV_per_atom": 0, "magnetic_order": "antiferromagnetic", "kind_of_order_is_decided_in_this_method": false}, "notes_on_the_results": {"notes": ["In the calculated order, spins are parallel out to 6.77 Å, and opposed in 1/5 of the Mn–Mn pairs at 7.83 Å and in 1/4 at 8.76 Å. The real crystal's pattern can be another.", "Spin–orbit coupling is added to the collinear state by second variation. In r²SCAN the spin moments within atomic spheres are Mn ±4.06, Pt2 ±0.21, Pt3 ±0.19, Pt4 ±0.09 μB.", "The spins lie in the plane at right angles to c. Along c they cost 1.13 meV per magnetic atom more, so K = −2.01 MJ/m³, to within about 0.09 from the k-points and how they are summed.", "In meV per magnetic atom, the energy along a less that along c is made of −0.91 from spin–orbit coupling in second variation with smearing, −0.10 from removing the smearing and −0.12 from the dipolar fields between the atoms (without a sample's shape). Half the change in each element's spin–orbit energy is Mg +0.00, Mn +0.06, Pt −0.81. That splits what two elements cause together equally between them, and would add up to the first part if second order were exact.", "Orbital moments are means over a site's atoms, projected on orthogonalised (Löwdin) atomic orbitals, in second variation, and positive where parallel to the atom's spin.", "The dipolar part is summed over the spin density of the run without spin–orbit coupling. It leaves out each atom's field on itself, taking an atom to be all the points that lie nearest to it.", "In its projected form, r²SCAN sees the spin density only along the direction that is being tested, so a tilt of the spins away from that direction has no exchange field.", "The finest k-mesh has 2,646 points. The directions' energies are summed on it by tetrahedra, which have no smearing but converge more slowly with the k-mesh. The density, the spin and orbital moments and the elements' shares have a Gaussian smearing of 0.1 eV. The PAW data and the cutoff, of 627 eV, are the defaults of the DFT code.", "The remaining notes are on the crystal's structure and ground state.", "The magnetic order is undecided, since the lowest states are too close to rank with confidence."]}, "run_times": {"this_property": ["r²SCAN single point (24 atoms, 98 k-points, spin-polarised): 80 s on 8 vCPUs (Intel Xeon).", "NumPy and SciPy, dipolar sum over the spin density: 16 s on 8 vCPUs (Intel Xeon).", "r²SCAN single point with force-theorem magnetic anisotropy, continued from the converged state, 3 runs (24 atoms, 98 k-points, spin-polarised): from 2.9 min to 17 min (2,646-point k-mesh for the non-self-consistent bands) on 8 vCPUs (Intel Xeon), summing to 30 min.", "Together these used 4.2 vCPU-hours."]}}